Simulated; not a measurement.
{"title": "Bi dissolved in Mo₃Si", "series": ["Bi in silicides, on a metal's site", "Bi in silicides, on a non-metal's site", "Guests in Mo₃Si, on the Mo site", "Guests in Mo₃Si, on the Si site"], "method": "Plane-wave PAW DFT in our DFT code, in a neutral periodic cell of the ideal crystal, of fixed size, at 0 K, with no zero-point energy or spin–orbit coupling. The learned potential PET-MAD-S 1.6 proposed starting structures, and gives none of the values. r²SCAN relaxed them with quicker settings: a 2×2×2 k-mesh, a smearing of 0.2 eV, coarser grids, larger cores for a host's late metals, and plane waves that fade out around 390 eV. r²SCAN's energies are single points at those structures, on a 5×5×5 mesh (interpolated from a coarser one) with that cutoff at 450 eV and a search for lower electronic and magnetic states, and are extrapolated from a smearing of 0.1 eV to none. PBEsol, RPBE and optB86b-vdW gave single points on the coarse mesh, with spin only where r²SCAN has moments and with those structures stretched to each one's own lattice, and take r²SCAN's correction for the mesh.", "definitions": "A solution energy is that of putting one guest atom in the crystal, and is positive where that costs energy. The guest comes from rhombohedral Bi. A removed host atom goes to a reservoir at either of two limits. Each is where the host meets that pure element (body-centred cubic Mo; diamond-cubic Si) or, if that comes first, where the other element's vacancies cost nothing. Each method has its own limits, which are named as in r²SCAN. These are outer bounds, which ignore antisites, the host's other compounds and any that the guest would form. A relaxation volume is by how much the defect would swell a free crystal, from the cell's pressure. The strain energy is roughly what that swelling would take off the solution energy, and hasn't been taken off. A route's highest saddle includes the making of any vacancy, and so is its activation energy in equilibrium, along its easiest direction. Routes and sites that aren't listed aren't compared, and may be lower.", "known_errors": "These solution energies haven't been checked against measurements. In compounds, activation energies were on average 51% off the measured ones, and 9 of 10 were too high. That misses our mark for the values. In tests, a final mesh 1.6 times as dense moved 9 solution energies by 0.03 eV on average (0.9% of their size, and 0.06 eV at most). Cells of twice the size moved 15 solution energies by 0.05 eV on average (1.4% of their size, and 0.19 eV at most). VASP in our DFT code's place moved 9 solution energies by 0.01 eV on average (0.3% of their size, and 0.03 eV at most).", "doubts": ["Some of these results are doubtful; see the notes after them."], "host": {"name": "Mo₃Si", "structure": "Cr₃Si type (A15)", "space_group": "Pm-3n (223)", "r²SCAN lattice constants, Å": [4.884, 4.884, 4.884], "r²SCAN bulk modulus, GPa": 264, "supercell": "128 sites, at least 13.81 Å from their images", "formation energy, eV per atom": {"r²SCAN": -0.33, "PBEsol": -0.37, "RPBE": -0.31, "optB86b-vdW": -0.31}, "r²SCAN mean Bader charges, e": {"Mo": 0.21, "Si": -0.62}, "r²SCAN chemical potentials, in eV from the pure elements'": {"Mo-rich": {"Mo": 0.0, "Si": -1.32}, "Si-rich": {"Mo": -0.44, "Si": 0.0}}}, "sites": {"on the Mo site": {"solution energy, eV": {"against pure Mo": {"r²SCAN": 5.33, "PBEsol": 4.97, "RPBE": 4.96, "optB86b-vdW": 4.96}, "Mo-rich": {"r²SCAN": 5.33, "PBEsol": 4.97, "RPBE": 4.96, "optB86b-vdW": 4.96}, "Si-rich": {"r²SCAN": 4.89, "PBEsol": 4.47, "RPBE": 4.55, "optB86b-vdW": 4.55}}, "agreement": "r²SCAN, PBEsol, RPBE and optB86b-vdW put its value against pure Mo from 4.96 to 5.33 eV, a spread of 7% of r²SCAN's value.", "in r²SCAN": {"guest's nearest atoms' distances, Å": {"Mo": [2.54, 2.54, 3.04, 3.04, 3.05, 3.05, 3.05, 3.05, 3.05, 3.05], "Si": [2.86, 2.86, 2.86, 2.86]}, "guest's Bader charge, e": 0.02, "guest's Bader volume, Å³": 18.2, "guest's moment, μB": 0.0, "relaxation volume, Å³": 11.7, "those distances in the perfect crystal, Å": {"Mo": [2.44, 2.44, 2.99, 2.99, 2.99, 2.99, 2.99, 2.99, 2.99, 2.99], "Si": [2.73, 2.73, 2.73, 2.73]}, "guest's distance from the site, Å": 0.0, "largest move of a host atom, Å": 0.13, "strain energy of the fixed cell, eV": 0.06, "atoms around the guest (x y z from it, Å)": "Mo 2.54 0.01 0.00; Mo -2.54 0.00 0.00; Si 1.28 -2.55 0.00; Si -1.27 0.00 2.56; Si -1.27 0.00 -2.56; Si 1.28 2.56 0.00; Mo -1.24 -2.49 1.24; Mo -1.24 -2.49 -1.24; Mo -1.24 2.50 1.24; Mo -1.24 2.50 -1.24; Mo 1.24 -1.24 2.50; Mo 1.24 -1.24 -2.50; Mo 1.24 1.24 2.50; Mo 1.24 1.24 -2.50"}}, "on the Si site": {"solution energy, eV": {"against pure Si": {"r²SCAN": 3.84, "PBEsol": 3.75, "RPBE": 3.77, "optB86b-vdW": 3.63}, "Mo-rich": {"r²SCAN": 2.52, "PBEsol": 2.27, "RPBE": 2.55, "optB86b-vdW": 2.41}, "Si-rich": {"r²SCAN": 3.84, "PBEsol": 3.75, "RPBE": 3.77, "optB86b-vdW": 3.63}}, "agreement": "r²SCAN, PBEsol, RPBE and optB86b-vdW put its value against pure Si from 3.63 to 3.84 eV, a spread of 5% of r²SCAN's value.", "in r²SCAN": {"guest's nearest atoms' distances, Å": {"Mo": [2.83, 2.83, 2.83, 2.83, 2.83, 2.83, 2.83, 2.83, 2.83, 2.83, 2.83, 2.83]}, "guest's Bader charge, e": -0.49, "guest's Bader volume, Å³": 19.3, "guest's moment, μB": 0.0, "relaxation volume, Å³": 11.0, "those distances in the perfect crystal, Å": {"Mo": [2.73, 2.73, 2.73, 2.73, 2.73, 2.73, 2.73, 2.73, 2.73, 2.73, 2.73, 2.73]}, "guest's distance from the site, Å": 0.0, "largest move of a host atom, Å": 0.1, "strain energy of the fixed cell, eV": 0.05, "atoms around the guest (x y z from it, Å)": "Mo 1.25 0.00 -2.54; Mo -1.25 0.00 -2.54; Mo 1.25 0.00 2.54; Mo -1.25 0.00 2.54; Mo 0.00 2.54 1.25; Mo 0.00 -2.54 1.25; Mo 0.00 2.54 -1.25; Mo 0.00 -2.54 -1.25; Mo 2.54 -1.25 0.00; Mo 2.54 1.25 0.00; Mo -2.54 1.25 0.00; Mo -2.54 -1.25 0.00"}}}, "compared": {"Mo-rich": {"lowest of these sites": {"r²SCAN": "Si site", "PBEsol": "Si site", "RPBE": "Si site", "optB86b-vdW": "Si site"}, "each route's highest saddle over the guest on its lowest site, eV": {"by Mo vacancies": {"r²SCAN": 6.53, "PBEsol": 6.49, "RPBE": 5.78, "optB86b-vdW": 6.06}}}, "Si-rich": {"lowest of these sites": {"r²SCAN": "Si site", "PBEsol": "Si site", "RPBE": "Si site", "optB86b-vdW": "Si site"}, "each route's highest saddle over the guest on its lowest site, eV": {"by Mo vacancies": {"r²SCAN": 4.33, "PBEsol": 4.02, "RPBE": 3.74, "optB86b-vdW": 4.02}}}}, "notes_on_the_results": {"doubts": ["The route by Mo vacancies has doubts, which its own record lists."]}, "run_times": ["r²SCAN relaxation of the perfect supercell, in our DFT code (128 atoms): 153 s on 16 vCPUs (Intel Xeon).", "r²SCAN single points at the full cutoff, on the fine mesh with a search for lower electronic states, and on the coarse mesh, in our DFT code, 3 runs (128 atoms): 39 to 44 s each on one H100.", "single points in PBEsol, RPBE, optB86b-vdW, in our DFT code, 3 runs (128 atoms): 11 to 12 s each on one H100.", "relaxations of a reference crystal or molecule in each functional, in our DFT code, 8 runs (1 to 8 atoms): 5 to 60 s each on 8 vCPUs (AMD EPYC).", "a search for single sites' forms with the learned potential PET-MAD-S 1.6, which only proposes structures, 2 runs (128 atoms): 111 to 122 s each on 4 vCPUs (AMD EPYC).", "r²SCAN relaxations of one site, in our DFT code, 2 runs (128 atoms): 150 to 196 s each on 8 vCPUs (AMD EPYC 9755)."]}